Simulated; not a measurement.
{"formula": "H2SO4", "space_group": "C2/c", "property": "refractive index and optical absorption", "method": {"name": "r²SCAN+rVV10 by independent particles, moved to HSE06's gap, without excitons, local fields, phonons or spin–orbit coupling", "program": "dft", "known_error": "In our tests on three crystals of molecules or rare-gas atoms the refractive index was 6 to 9% too high, partly because their relaxed cells are denser than the measured ones."}, "notes": ["Local fields, which are strong in a molecule or a molecular ion, would lower the index most along its bonds, and can halve the birefringence.", "The onsets rest on HSE06's gap, which is too narrow in such crystals, and leave out excitons, which lower a real edge and so take back much of that error, or reverse it. In our two tests, that gap lay 0.3 and 0.4 eV above the measured edge of absorption.", "The remaining notes are on the crystal's structure and ground state.", "In a crystal of molecules, the gap in r²SCAN+rVV10 was typically 35 to 45% narrower than by G₀W₀ in our tests."], "values": {"refractive_index_at_long_wavelengths": 1.54, "electronic_permittivity": 2.36, "refractive_index_at_589_nm": 1.55, "refractive_index_at_589_nm_by_polarisation": {"along c": 1.5, "along b": 1.52, "perpendicular to the bc plane": 1.61}, "birefringence_at_long_wavelengths": 0.105, "birefringence_at_589_nm": 0.108, "abbe_number": 91, "onset_of_direct_absorption_at_1_per_μm_eV": 9.43, "onset_above_band_gap_eV": 1.06, "onset_of_direct_absorption_at_10_per_μm_eV": 10.16, "direct_absorption_at_589_nm_per_μm": 0, "efficiency_of_an_ideal_solar_cell_0.5_μm_thick_by_direct_absorption_percent": 0.0}, "structure": {"cell": {"a": 8.151, "b": 4.539, "c": 8.456, "beta": 111.91}, "sites": [["H", "8f", 0.1262, 0.1499, 0.132], ["S", "4e", 0, 0.4355, 0.25], ["O", "8f", 0.0049, 0.2284, 0.1066], ["O", "8f", 0.1611, 0.401, 0.8209]], "relaxed_in": "r²SCAN+rVV10", "starting_structure": "a measured one from the Crystallography Open Database"}, "ground_state": {"method": "r²SCAN+rVV10", "program": "dft", "energy_above_hull_meV_per_atom": 0, "magnetic_order": "none"}, "notes_on_the_results": {"notes": ["Every transition is moved up by 1.41 eV, which makes the least direct gap 8.73 eV, as in HSE06. The band gap in HSE06 is 8.37 eV, and without phonons nothing is absorbed between the two.", "The transition across r²SCAN+rVV10's least direct gap, at Γ, is forbidden or nearly so: its Kane energy 2|p|²/m is under 0.01 eV. The first transition at that point whose mean Kane energy is 1 eV or more lies 1.11 eV higher.", "Direct absorption that is under 1 per μm, but can still matter in a thick piece, begins at the least direct gap of 8.73 eV.", "Some polarisation reaches 1 per μm at 9.38 eV, and at 9.63 eV all of them do, a spread of 0.25 eV. The first polarisation lies at 4° from a and the last nearly perpendicular to the ab plane, 88° apart.", "Up to 16 eV, the mean ε₂, smoothed by 0.1 eV, has a peak of 4.6 at 12.1 eV.", "The remaining notes are on the crystal's structure and ground state.", "Its volume ends 5% smaller than in the measured structure from which it began. The calculation leaves out thermal and zero-point expansion."]}, "run_times": {"this_property": ["HSE06 single point with band energies (14 atoms, 32 k-points, bands at 1 k-point): 6 s on 16 vCPUs (AMD EPYC).", "r²SCAN+rVV10 single point with independent-particle optics (14 atoms, 108 k-points, 72 bands, k·p interpolation between the k-points): 29 s on 4 vCPUs (AMD EPYC).", "r²SCAN+rVV10 single point with independent-particle optics (14 atoms, 108 k-points, 1 k-point for the optics, 28 empty bands): 16 s on 4 vCPUs (AMD EPYC).", "Together these used 4.6 vCPU-minutes."]}}